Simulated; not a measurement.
{"formula": "Tm2(CO3)3", "space_group": "I2_13", "property": "band gap", "method": {"name": "HSE06, without phonons or spin–orbit coupling", "program": "our DFT code"}, "notes": ["HSE06's band edges were sought on its k-mesh, at points where the ground state's bands lie at or near their edges, and where its own levels pointed to a narrower gap. So a place that symmetry doesn't fix is usually taken from those bands, and is only rough.", "Real 4f levels can lie within the gap, and absorb light below it.", "Coordinates of k are in the reciprocal axes of the conventional cell.", "The remaining notes are on the crystal's structure and ground state.", "Tm is calculated as trivalent, with its 4f electrons held in the core, so their moment and levels are left out. Its PAW file is pslibrary's, regenerated with an added f projector that was set by agreement with VASP.", "Tm's empty 4f level may really lie below the conduction band, and narrow the gap."], "structure": {"cell": {"a": 8.998}, "sites": [["Tm", "8a", 0.0299, 0.0299, 0.0299], ["C", "12b", 0.34, 0, 0.25], ["O", "12b", 0.4823, 0, 0.25], ["O", "24c", 0.0002, 0.1263, 0.2711]], "relaxed_in": "r²SCAN", "starting_structure": "a guess, made by putting other elements into another crystal's structure, and relaxing or resizing it with learned potentials"}, "values": {"band_gap_eV": 7.87, "gap_type": "indirect", "valence_top_at": "H", "conduction_bottom_at": "near k = (0.27, 0, 0)", "least_direct_gap_eV": 7.96, "least_direct_gap_at": "near k = (0.27, 0, 0)"}, "ground_state": {"method": "r²SCAN", "program": "our DFT code", "energy_above_hull_meV_per_atom": 0, "band_gap_eV": 6.62, "magnetic_order_without_4f_moments": "none"}, "notes_on_the_results": {"on_the_method": {"known_error": "In our tests on 19 crystals other than halides to which it gave over 6 eV, HSE06 missed the measured gap, mostly an edge of absorption, by 0.65 eV on average, and was usually too narrow."}}, "run_times": {"this_property": ["Our DFT code, HSE06 single point with band energies (28 atoms, 3×3×3 k-mesh, bands at 4 k-points): 2.2 min on 16 vCPUs (Intel Xeon)."]}}